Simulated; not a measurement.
{"formula": "C13H13N4O7P", "space_group": "P-1", "property": "relaxed structure and formation energy", "method": {"name": "r²SCAN+rVV10", "program": "dft", "known_error": "On molecular and organic crystals with hydrogen in our tests, none with a Hubbard U, it put 14 formation energies 0.1 eV per atom below their measured enthalpies, and made volumes 5% too small, on average. Its competing phases and elements may have used any of our builds. Put on one zero, their energies agreed within 0.13 meV per atom in nine of ten, but about one magnetic run in fifty ended in another state."}, "notes": ["The hull is built from a list of measured and predicted phases of these elements, in the same method. Most of those were relaxed by a learned potential and then loosely by DFT, which in a few left the potential's cell as it was.", "The formation energy leaves out zero-point energy, which matters with so much hydrogen, and in our tests those of compounds rich in N–H bonds lay 0.06 to 0.19 eV per atom below their measured enthalpies.", "The cohesive energy is relative to free atoms, and not to free molecules.", "An organic compound can lie far above the hull and still keep, since its bonds change only over high barriers.", "The groups are judged by their atoms' distances, and leave out bonds to metals.", "A label such as C1 counts that element's sites, in the structure's order.", "The formation energy is relative to graphite, H₂ molecules, black P (measured enthalpies usually start from red P or else from white P, which lies higher), O₂ molecules and N₂ molecules.", "Our list of phases has no other structure of this formula, so none was compared."], "caution": "Some of these results are doubtful; see the notes after them.", "structure": {"cell": {"a": 8.087, "b": 8.498, "c": 11.41, "alpha": 68.82, "beta": 89.59, "gamma": 85.15}, "sites": [["C", "2i", 0.0317, 0.0977, 0.2227], ["C", "2i", 0.1777, 0.6027, 0.0489], ["C", "2i", 0.2021, 0.7525, 0.0681], ["C", "2i", 0.2112, 0.5287, 0.5238], ["C", "2i", 0.215, 0.3556, 0.5557], ["C", "2i", 0.2269, 0.8807, 0.0869], ["C", "2i", 0.2506, 0.5598, 0.9557], ["C", "2i", 0.2741, 0.2029, 0.8648], ["C", "2i", 0.3002, 0.6277, 0.4217], ["C", "2i", 0.3023, 0.2793, 0.4826], ["C", "2i", 0.3576, 0.6608, 0.8644], ["C", "2i", 0.3887, 0.5516, 0.3509], ["C", "2i", 0.3901, 0.3756, 0.3757], ["H", "2i", 0.0551, 0.9712, 0.8085], ["H", "2i", 0.0335, 0.7966, 0.7596], ["H", "2i", 0.0985, 0.0151, 0.3085], ["H", "2i", 0.0995, 0.5158, 0.1147], ["H", "2i", 0.1416, 0.2045, 0.884], ["H", "2i", 0.1454, 0.2791, 0.6336], ["H", "2i", 0.2279, 0.4389, 0.9507], ["H", "2i", 0.302, 0.3288, 0.8039], ["H", "2i", 0.299, 0.763, 0.3991], ["H", "2i", 0.3123, 0.11, 0.8225], ["H", "2i", 0.3818, 0.7866, 0.8615], ["H", "2i", 0.4552, 0.6276, 0.2711], ["H", "2i", 0.4594, 0.1856, 0.307], ["P", "2i", 0.3022, 0.053, 0.1089], ["O", "2i", 0.0431, 0.5202, 0.6897], ["O", "2i", 0.0837, 0.7652, 0.5489], ["O", "2i", 0.1459, 0.1688, 0.1226], ["O", "2i", 0.2563, 0.0181, 0.6277], ["O", "2i", 0.3413, 0.032, 0.444], ["O", "2i", 0.372, 0.1637, 0.9793], ["O", "2i", 0.4274, 0.0055, 0.2116], ["N", "2i", 0.1071, 0.6099, 0.5926], ["N", "2i", 0.299, 0.0981, 0.5209], ["N", "2i", 0.4254, 0.5964, 0.7865], ["N", "2i", 0.4748, 0.3073, 0.2996]], "relaxed_in": "r²SCAN+rVV10", "before_relaxation": {"source": "a measured one from the Crystallography Open Database", "space_group": "P-1", "cell": {"a": 8.225, "b": 8.618, "c": 11.6, "alpha": 69.52, "beta": 88.2, "gamma": 85}, "sites": [["C", "2i", 0.035, 0.0947, 0.224], ["C", "2i", 0.1825, 0.6009, 0.0516], ["C", "2i", 0.2095, 0.7513, 0.0697], ["C", "2i", 0.2129, 0.5303, 0.5216], ["C", "2i", 0.2157, 0.3606, 0.5524], ["C", "2i", 0.236, 0.8763, 0.087], ["C", "2i", 0.2525, 0.5573, 0.9593], ["C", "2i", 0.2727, 0.1947, 0.8652], ["C", "2i", 0.3019, 0.6269, 0.4216], ["C", "2i", 0.3041, 0.2851, 0.4794], ["C", "2i", 0.3604, 0.6564, 0.8672], ["C", "2i", 0.3897, 0.5514, 0.3503], ["C", "2i", 0.3916, 0.3783, 0.374], ["H", "2i", 0.0226, 0.9957, 0.7843], ["H", "2i", 0.0447, 0.8167, 0.7705], ["H", "2i", 0.1019, 0.0524, 0.2986], ["H", "2i", 0.1121, 0.5277, 0.1068], ["H", "2i", 0.1564, 0.1878, 0.8857], ["H", "2i", 0.1581, 0.296, 0.6227], ["H", "2i", 0.2291, 0.4537, 0.9545], ["H", "2i", 0.2903, 0.3062, 0.8076], ["H", "2i", 0.3018, 0.7433, 0.4032], ["H", "2i", 0.3082, 0.1123, 0.827], ["H", "2i", 0.383, 0.7639, 0.8643], ["H", "2i", 0.4511, 0.6173, 0.2829], ["H", "2i", 0.4652, 0.2062, 0.3044], ["P", "2i", 0.2994, 0.0546, 0.1048], ["O", "2i", 0.0477, 0.5222, 0.6886], ["O", "2i", 0.0869, 0.7627, 0.551], ["O", "2i", 0.1389, 0.1602, 0.1177], ["O", "2i", 0.2616, 0.0287, 0.6236], ["O", "2i", 0.343, 0.0387, 0.4417], ["O", "2i", 0.3663, 0.1615, 0.9766], ["O", "2i", 0.4191, 0.0189, 0.2034], ["N", "2i", 0.1099, 0.6107, 0.5924], ["N", "2i", 0.3022, 0.1057, 0.5175], ["N", "2i", 0.4245, 0.5931, 0.7893], ["N", "2i", 0.4753, 0.3098, 0.2978]]}}, "values": {"formation_energy_eV_per_atom": -0.191, "energy_above_hull_meV_per_atom": 510, "cohesive_energy_eV_per_atom": 4.75, "band_gap_eV": 1.79, "gap_is_direct": true, "least_direct_gap_eV": 1.79, "density_g_per_cm3": 1.68, "volume_Å3_per_atom": 9.58, "magnetic_order": "none", "covalent_groups_of_non_metals_per_formula_unit": {"C13H13N4O7P": 1}, "dimensions_of_bonding": 0, "is_polar": false, "nearest_neighbours_Å": {"H–N": 1.03, "C–H": 1.08, "C–C": 1.22, "O–N": 1.23, "C–N": 1.3, "C–O": 1.45, "P–O": 1.47}, "neighbours": {"C1 and C8": "3 H at 1.08 to 1.09 Å and 1 O at 1.45 Å", "C2, C5, C7, C9 and C12": "1 H at 1.08 to 1.09 Å and 2 C at 1.36 to 1.43 Å (C–C–C 119 to 125°)", "C3": "2 C at 1.22 and 1.40 Å (178° apart)", "C4, C10 and C13": "2 C at 1.38 to 1.42 Å and 1 N at 1.36 to 1.44 Å", "C6": "1 C at 1.22 Å and 1 P at 1.73 Å (C–C–P 169°)", "C11": "1 H at 1.09 Å, 1 N at 1.30 Å and 1 C at 1.43 Å (N–C–C 117°)", "H1, H2, H3, H4, H5, H6, H7, H8, H9, H10, H11 and H12": "1 C at 1.08 to 1.09 Å", "H13": "1 N at 1.03 Å, facing 1 O at 1.94 Å (N–H···O 123°)", "P": "3 O (1 at 1.47, 1 at 1.57 and 1 at 1.58 Å) and 1 C at 1.73 Å", "O1, O2, O4 and O5": "1 N at 1.23 Å", "O3 and O6": "1 C at 1.45 Å and 1 P at 1.57 to 1.58 Å (C–O–P 119 to 120°)", "O7": "1 P at 1.47 Å", "N1 and N2": "2 O at 1.23 Å (124° apart) and 1 C at 1.44 Å", "N3": "1 C at 1.30 Å and 1 N at 1.34 Å (C–N–N 117°)", "N4": "1 H at 1.03 Å, 1 N at 1.34 Å and 1 C at 1.36 Å (N–N–C 119°)"}, "lowest_mixture_of_other_formulas": [{"formula": "(NH4)2HPO4", "space_group": "P2_1/c", "share_of_atoms": 0.421, "formation_energy_eV_per_atom": -1.097, "structure_is_from": "the Materials Project"}, {"formula": "C", "share_of_atoms": 0.289}, {"formula": "C3H3O3N3", "space_group": "C2/c", "share_of_atoms": 0.158, "formation_energy_eV_per_atom": -0.711, "structure_is_from": "the Materials Project"}, {"formula": "NH4HCO3", "space_group": "Pccn", "share_of_atoms": 0.132, "formation_energy_eV_per_atom": -0.965, "structure_is_from": "the Materials Project"}], "energy_above_that_mixture_meV_per_atom": 510}, "measured": ["Measured at 120 K: a = 8.225 Å, b = 8.618 Å, c = 11.600 Å, α = 69.52°, β = 88.20° and γ = 85.00° (Griffiths et al., Organic & Biomolecular Chemistry, 2008; COD 7150844). The relaxed volume is 5.1% smaller. In the measured cell, the relaxed fractional coordinates put every atom but H within 0.14 Å of its measured place, and every H within 0.39 Å. A measured place of H is often rough, above all where it was found with X-rays, which hardly see H and put it too near the atom that it is bonded to."], "notes_on_the_results": {"notes": ["DFT reaches this structure both by itself and after a learned potential has taken the relaxation's first steps. No distortion of lower symmetry was looked for, except any that an order of spins or orbitals brings, so the crystal may be unstable against one.", "Its volume ends 5% smaller than in the measured structure from which it began. The calculation leaves out thermal and zero-point expansion.", "The strongest bonds, judged by their lengths, form separate C₁₃H₁₃PO₇N₄ groups, and the shortest contact between those is H–H at 2.14 Å. Between atoms other than H it is O–O at 2.80 Å.", "No moments survive from a start with parallel spins.", "The band gap is direct, at the zone-boundary point k = (0.5, 0.5, 0.5). The valence bands are as high at a point near k = (0.35, 0.38, 0.44), to within 0.01 eV. Here k is in the reciprocal axes of the conventional cell.", "In our tests on crystals of molecules, so narrow a gap in r²SCAN+rVV10 was typically 25 to 40% narrower than HSE06's, which may itself be too narrow."]}, "run_times": {"relaxation_and_ground_state": ["The learned potential PET-MAD, first guess at the structure, which DFT may not use (76 atoms): 65 s on 4 vCPUs (AMD EPYC).", "r²SCAN+rVV10 single point, 2 runs (76 atoms, 18 k-points, spin-polarised): 18 to 29 s each on 16 vCPUs (AMD EPYC).", "r²SCAN+rVV10 relaxation, 4 runs (76 atoms): from 12 s (18 k-points, 2 steps) to 1.8 min (18 k-points, 16 steps) on 16 vCPUs, summing to 3.3 min.", "r²SCAN+rVV10 single point with band energies, 3 runs (76 atoms, 18 k-points): from 21 s (bands at 15 k-points) to 67 s (bands at 95 k-points) on 16 vCPUs (Intel Xeon), summing to 2.2 min.", "Together these used 1.7 vCPU-hours."]}}